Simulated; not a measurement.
{"formula": "Sr2Nb2O7", "space_group": "C2/m", "property": "effective masses", "method": {"name": "r²SCAN without spin–orbit coupling or phonons, as the bare bands' conductivity masses, averaged over each edge's carriers at 300 K", "program": "The DFT code and BoltzTraP2 26.3.1", "known_error": "In our tests against HSE06 with spin–orbit coupling, r²SCAN's mean masses were 8% off for the electrons of 12 semiconductors and 13% off for the holes of nine, which were mostly too light."}, "notes": ["A carrier's mass is the harmonic mean over directions.", "The distance to the next band is the least at one k-point, among the states within 0.1 eV of the edge.", "Values are capped at 50 mₑ. A heavier mass is only rough, and the interpolation's noise can make it far too light.", "Coordinates of k are in the reciprocal axes of the conventional cell.", "The remaining notes are on the crystal's structure and ground state.", "In a wide-gap oxide of Ti, V, Nb, Ta, Mo or W, the gap in r²SCAN is typically 0 to 15% below the measured edge of absorption, by our tests."], "structure": {"cell": {"a": 6.992, "b": 10.256, "c": 5.599, "beta": 102.14}, "sites": [["Sr", "4g", 0, 0.3119, 0], ["Nb", "4i", 0.2475, 0, 0.3981], ["O", "2c", 0, 0, 0.5], ["O", "4i", 0.4282, 0, 0.7006], ["O", "8j", 0.2292, 0.1498, 0.2164]], "relaxed_in": "r²SCAN", "starting_structure": "a calculated one from the Alexandria database"}, "values": {"electron_mass_mₑ": 2.8, "electron_masses_by_direction_mₑ": {"along a": 0.98, "normal to the ab plane": 32, "along b": "over 50"}, "electron_density_of_states_mass_mₑ": 9.3, "effective_density_of_conduction_states_at_300_K_per_cm3": 7.2e+20, "conduction_bottom_at": "near k = (0.47, 0, 0.4)", "distance_to_the_next_conduction_band_eV": 0.12, "hole_mass_mₑ": 2.6, "hole_masses_by_direction_mₑ": {"at 35° from the normal to the ab plane": 1.5, "at 35° from a": 3.8, "along b": 4.2}, "hole_density_of_states_mass_mₑ": 2.6, "effective_density_of_valence_states_at_300_K_per_cm3": 1.1e+20, "valence_top_at": "zone-boundary point k = (0, 1, 0)", "distance_to_the_next_valence_band_eV": 0.2}, "ground_state": {"method": "r²SCAN", "program": "dft", "energy_above_hull_meV_per_atom": 75, "magnetic_order": "none"}, "notes_on_the_results": {"notes": ["Electrons, whose edge lies at a point near k = (0.47, 0, 0.4): 0.98 mₑ along a, 31.9 normal to the ab plane and 51 along b, with a harmonic mean of 2.80. Their density-of-states mass, with all bands and valleys, is 9.35 mₑ. At the edge's own wavevector, the next band lies 0.39 eV higher. Among the states within 0.1 eV of the edge, that vertical distance falls to about 0.12 eV.", "The remaining notes are on the crystal's structure and ground state.", "The crystal lies 75 meV per atom above another structure of this formula, a measured one (COD 2106522) in space group Cmc2_1."]}, "run_times": {"this_property": ["r²SCAN single point with band energies, 2 runs (11 atoms, 48 k-points): 8 s (bands at 1 k-point) and 15 s (bands at 89 k-points) on 4 vCPUs (AMD EPYC).", "r²SCAN single point with band energies, 4 runs (11 atoms, 48 k-points): from 10 s (bands at 320 k-points) to 15 s (bands at 307 k-points) on 16 vCPUs (AMD EPYC), summing to 48 s.", "BoltzTraP2, band interpolation and Boltzmann transport (11 atoms, 7 bands, 623 irreducible k-points): 9 s on 4 vCPUs (AMD EPYC).", "Together these used 15 vCPU-minutes."]}}